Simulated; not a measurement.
{"formula": "Sr3CuIn3", "space_group": "C2/m", "property": "electric field gradients and quadrupole couplings", "method": {"name": "r²SCAN", "program": "dft", "known_error": "In our tests on 74 crystals, 83 quadrupole couplings of various elements lay typically 10% from the measured ones, and within 25% four times in five, though small ones can be far off."}, "notes": ["The gradients are for atoms at rest. Vzz is the tensor's principal value of largest size. A coupling is the size of eQVzz/h, for the isotope's tabulated quadrupole moment Q (Stone, IAEA, INDC(NDS)-0833, 2021). A site's number counts its element's sites in the structure's order.", "Spin–orbit coupling is left out, which can move the gradients at and beside In. In our tests it moved some heavy elements' by next to nothing, and Bi's in Bi₂Se₃ by over half."], "caution": "Some of these results are doubtful; see the notes after them.", "values": {"sites": {"Sr1": {"Vzz_1e21_V_per_m2": 2.79, "asymmetry": 0.34, "isotope": "87Sr", "quadrupole_coupling_size_MHz": 20.6, "highest_NQR_line_MHz": 3.4}, "Sr2": {"Vzz_1e21_V_per_m2": 2.19, "asymmetry": 0.54, "isotope": "87Sr", "quadrupole_coupling_size_MHz": 16.2, "highest_NQR_line_MHz": 2.63}, "Sr3": {"Vzz_1e21_V_per_m2": 2.32, "asymmetry": 0.85, "isotope": "87Sr", "quadrupole_coupling_size_MHz": 17.1, "highest_NQR_line_MHz": 2.68}, "Cu": {"Vzz_1e21_V_per_m2": -4.21, "asymmetry": 0.26, "Vzz_axis": "at 54° to its shortest bond (to In)", "isotope": "63Cu", "quadrupole_coupling_size_MHz": 22.4, "highest_NQR_line_MHz": 11.3}, "In1": {"Vzz_1e21_V_per_m2": -11.2, "asymmetry": 0.11, "isotope": "115In", "quadrupole_coupling_size_MHz": 208, "highest_NQR_line_MHz": 34.7}, "In2": {"Vzz_1e21_V_per_m2": 12.8, "asymmetry": 0.49, "isotope": "115In", "quadrupole_coupling_size_MHz": 238, "highest_NQR_line_MHz": 38.9}, "In3": {"Vzz_1e21_V_per_m2": 15.4, "asymmetry": 0.52, "isotope": "115In", "quadrupole_coupling_size_MHz": 287, "highest_NQR_line_MHz": 46.8}}}, "structure": {"cell": {"a": 12.552, "b": 4.25, "c": 16.942, "beta": 105.83}, "sites": [["Sr", "4i", 0.0064, 0, 0.3893], ["Sr", "4i", 0.1192, 0, 0.9215], ["Sr", "4i", 0.2353, 0, 0.24], ["Cu", "4i", 0.3074, 0, 0.6234], ["In", "4i", 0.3083, 0, 0.459], ["In", "4i", 0.3987, 0, 0.9215], ["In", "4i", 0.4807, 0, 0.7653]], "relaxed_in": "r²SCAN", "starting_structure": "a calculated one from the Alexandria database"}, "ground_state": {"method": "r²SCAN", "program": "dft", "energy_above_hull_meV_per_atom": 50, "magnetic_order": "none"}, "notes_on_the_results": {"notes": ["By Löwdin's projections, Cu's d orbitals hold 9.76 electrons, and dxy + dx²−y² − (dxz + dyz)/2 − dz² is +0.01, with z along the axis of Vzz. These counts move charge from anions to cations, so they compare only between sites with like neighbours, and to about 0.03 electron. A positive imbalance makes Vzz more positive, but uneven p orbitals, which aren't counted, often outweigh it.", "At Sr1, Sr2, Sr3, In1, In2 and In3, a coarser mesh of k-points may change the gradient by up to a quarter, or by 0.04 × 10²¹ V/m² where it is small.", "Where the asymmetry is near 1, Vzz's sign and axis say little."]}, "run_times": {"this_property": ["r²SCAN single point with electric field gradients, 2 runs (14 atoms): 19 s (216 k-points) and 37 s (480 k-points) on 16 vCPUs.", "r²SCAN single point (14 atoms, 225 k-points): 26 s on 16 vCPUs (AMD EPYC).", "Together these used 22 vCPU-minutes."]}}